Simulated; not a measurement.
{"material": "amorphous Mg₀.₅Ta₀.₅O₁.₀₇N₀.₄₆ on GaN", "family": "amorphous insulators on GaN and silicon carbide", "design": {"channel": "GaN", "host": "Ta", "guest": "Mg", "share": 0.5, "nitrogen": 0.3}, "what": "one cell of amorphous Mg₀.₅Ta₀.₅O₁.₀₇N₀.₄₆", "formula": "Mg22Ta22N20O47", "method": "Quenched from the melt with the learned potential PET-MAD, which also gave the vibrations, and relaxed with its cell in r²SCAN (our DFT code). The gap with vibrations is from one snapshot, so its difference from the gap at rest is noisy. A gap is at Γ. It passes over one filled level for every 20 anions, and up to as many empty ones that are spread over fewer than ten atoms. The optical permittivity is from r²SCAN in VASP.", "check_against_measurements": {"summary": "Barriers for holes were compared with 18 photoemission values from three groups, mostly of simple oxides on GaN. A change of insulator within one group's values was 0.63 eV off, against 1.03 eV for predicting no change, but among the metal oxides alone it was hardly better than predicting no change. Barriers for electrons failed the same check (1.6 eV off, no better than no change), and oxynitrides, the interface's own dipole and the other properties are unchecked.", "properties": {"barrier for holes": {"bar": "missed, with an error in a change of 0.63 eV, where 0.5 was allowed and predicting no change gives 1.03", "least_change_taken_as_resolved": "0.65 eV"}}, "failed": {"barrier for electrons": "an error in a change of 1.63 eV, against a bar of 0.50 and 1.60 for predicting no change"}}, "known_limit": "Against 12 measured cases on GaN and SiC, ten of this method's conduction edges were within about 0.8 eV, as often high as low. MgO's was about 3 eV too low, and that of an oxide of Al and Ti 1.5 eV too high. So a change in the barrier for electrons between insulators was no better than predicting none.", "caveats": ["By our own rule, a cell is partly crystallised if its cations' strongest Bragg peak is over half a perfect crystal's. Glassy ones have 0.15 to 0.4 of it, and some lie between.", "The hybrid's gaps of these glasses can miss those of real films by about 2 eV either way. Silica's is 9.9 eV against a measured 8.9 (Afanas'ev and Stesmans, 2000), and MgO's barriers on GaN are 2.3 eV for holes and 0.1 for electrons, against a measured 1.2 and 2.8 (Supardan and colleagues, 2019)."], "quench_ps": 14.7, "partly_crystallised": false, "density_g_cm3": 6.559, "optical_permittivity_zz": 4.541, "gap_ev": {"r2scan": 3.046, "hse06": 3.871, "dielectric_dependent_pbe0": 4.387, "dielectric_dependent_pbe0_with_vibrations": 4.268}, "cations": {"Mg": {"anions_around": 4.909, "median_bond_angstrom": 2.082}, "Ta": {"anions_around": 5.545, "median_bond_angstrom": 2.001}}, "largest_force_left_ev_angstrom": 0.018, "structure_from_learned_potential": {"lattice_angstrom": [[11.217, 0.0, 0.0], [0.0, 11.217, 0.0], [0.0, 0.0, 11.217]], "sites_fractional": [["O", 0.5724, 0.2137, 0.4646], ["O", 0.953, 0.0897, 0.4516], ["O", 0.3039, 0.7663, 0.632], ["N", 0.4695, 0.7972, 0.0707], ["Mg", 0.9124, 0.8934, 0.8387], ["Mg", 0.1067, 0.0284, 0.3978], ["Mg", 0.5604, 0.0337, 0.4435], ["Ta", 0.6693, 0.5761, 0.268], ["N", 0.3342, 0.5477, 0.0551], ["O", 0.3424, 0.8543, 0.288], ["N", 0.1471, 0.9476, 0.2217], ["Ta", 0.9304, 0.657, 0.4411], ["Ta", 0.5142, 0.8352, 0.2254], ["O", 0.3732, 0.4613, 0.8273], ["O", 0.8819, 0.4956, 0.4503], ["Ta", 0.8584, 0.1166, 0.3069], ["Mg", 0.5578, 0.4304, 0.8323], ["O", 0.5264, 0.2798, 0.2147], ["O", 0.0436, 0.1787, 0.7355], ["Mg", 0.2302, 0.3035, 0.2834], ["O", 0.1007, 0.407, 0.3767], ["Mg", 0.1194, 0.799, 0.6608], ["O", 0.8587, 0.9865, 0.6906], ["Mg", 0.3203, 0.3408, 0.7099], ["O", 0.2167, 0.8678, 0.9829], ["N", 0.4712, 0.8755, 0.4985], ["Mg", 0.2147, 0.6843, 0.9566], ["O", 0.587, 0.3855, 0.665], ["O", 0.7539, 0.6835, 0.3721], ["N", 0.9732, 0.7132, 0.2855], ["O", 0.9662, 0.224, 0.2347], ["O", 0.6416, 0.0413, 0.6055], ["N", 0.077, 0.0859, 0.9883], ["Mg", 0.5694, 0.3861, 0.0843], ["O", 0.9814, 0.4464, 0.7135], ["O", 0.4966, 0.9094, 0.7829], ["N", 0.8737, 0.5838, 0.9332], ["O", 0.7954, 0.2678, 0.3848], ["O", 0.0773, 0.6337, 0.5222], ["Ta", 0.829, 0.4494, 0.0484], ["Ta", 0.5411, 0.118, 0.142], ["Ta", 0.6399, 0.3213, 0.344], ["O", 0.7375, 0.9767, 0.4079], ["Ta", 0.261, 0.4135, 0.9714], ["O", 0.525, 0.6874, 0.3051], ["O", 0.2181, 0.272, 0.8469], ["O", 0.2641, 0.4692, 0.6043], ["N", 0.6144, 0.4743, 0.4052], ["Ta", 0.2112, 0.5093, 0.4507], ["N", 0.7322, 0.4147, 0.203], ["Ta", 0.7641, 0.9148, 0.576], ["Mg", 0.385, 0.8939, 0.9212], ["Ta", 0.3051, 0.0322, 0.2424], ["O", 0.8902, 0.8142, 0.5039], ["N", 0.9367, 0.8333, 0.0328], ["O", 0.965, 0.483, 0.1468], ["O", 0.0916, 0.9409, 0.7698], ["Ta", 0.4707, 0.6438, 0.9914], ["Mg", 0.9338, 0.3891, 0.3121], ["O", 0.7424, 0.8283, 0.8873], ["Ta", 0.6211, 0.2193, 0.6482], ["Mg", 0.8165, 0.8425, 0.317], ["Mg", 0.046, 0.2433, 0.0823], ["O", 0.371, 0.7121, 0.8716], ["N", 0.6072, 0.6026, 0.8895], ["O", 0.7907, 0.2564, 0.6348], ["Ta", 0.9525, 0.6758, 0.1124], ["O", 0.4847, 0.6361, 0.6455], ["N", 0.6317, 0.167, 0.8131], ["N", 0.1171, 0.4885, 0.9199], ["Ta", 0.7873, 0.9655, 0.0902], ["Mg", 0.8422, 0.4252, 0.6097], ["O", 0.1217, 0.6894, 0.1045], ["O", 0.6861, 0.8567, 0.1841], ["Mg", 0.6066, 0.5374, 0.5781], ["O", 0.3286, 0.4332, 0.3505], ["O", 0.9294, 0.7281, 0.7585], ["O", 0.3565, 0.1275, 0.1166], ["Mg", 0.3228, 0.606, 0.7247], ["Mg", 0.3861, 0.5652, 0.2488], ["Ta", 0.1492, 0.0846, 0.8351], ["Mg", 0.0439, 0.328, 0.8279], ["Mg", 0.7703, 0.2134, 0.9253], ["Mg", 0.6558, 0.9767, 0.8404], ["N", 0.5417, 0.0405, 0.9892], ["N", 0.4972, 0.0119, 0.2678], ["N", 0.9062, 0.9795, 0.2116], ["Ta", 0.3114, 0.8046, 0.4665], ["Mg", 0.1604, 0.7598, 0.2631], ["O", 0.1672, 0.8882, 0.483], ["N", 0.249, 0.136, 0.3559], ["Ta", 0.5058, 0.8045, 0.6515], ["N", 0.7192, 0.1145, 0.1726], ["N", 0.2697, 0.6591, 0.3773], ["O", 0.5435, 0.5494, 0.1397], ["O", 0.6929, 0.3741, 0.9601], ["Mg", 0.922, 0.1382, 0.6201], ["Ta", 0.086, 0.9296, 0.0653], ["O", 0.4611, 0.2976, 0.9644], ["O", 0.9175, 0.3125, 0.9734], ["O", 0.2005, 0.3249, 0.1062], ["Ta", 0.7459, 0.672, 0.815], ["O", 0.7547, 0.5627, 0.6783], ["O", 0.4364, 0.2085, 0.7047], ["Ta", 0.0103, 0.5793, 0.8105], ["Ta", 0.465, 0.156, 0.8726], ["O", 0.8138, 0.0425, 0.94], ["O", 0.3195, 0.054, 0.8549], ["O", 0.1529, 0.6714, 0.7829], ["O", 0.7825, 0.6279, 0.1398], ["N", 0.6807, 0.7919, 0.6577]]}, "structure_after_r2scan": {"lattice_angstrom": [[11.21, -0.102, 0.338], [-0.102, 11.453, 0.009], [0.338, 0.009, 10.95]], "sites_fractional": [["O", 0.5643, 0.209, 0.4682], ["O", 0.9297, 0.0654, 0.4665], ["O", 0.3109, 0.7589, 0.6345], ["N", 0.4756, 0.7953, 0.064], ["Mg", 0.918, 0.902, 0.844], ["Mg", 0.0915, 0.01, 0.4152], ["Mg", 0.5593, 0.0311, 0.4447], ["Ta", 0.6521, 0.5672, 0.2629], ["N", 0.3338, 0.559, 0.0479], ["O", 0.3349, 0.849, 0.2886], ["N", 0.1352, 0.9381, 0.2401], ["Ta", 0.9026, 0.6392, 0.4551], ["Ta", 0.5123, 0.8322, 0.2225], ["O", 0.3985, 0.4645, 0.8197], ["O", 0.8599, 0.4779, 0.4467], ["Ta", 0.8491, 0.1077, 0.3118], ["Mg", 0.5828, 0.4469, 0.8153], ["O", 0.5135, 0.2746, 0.2155], ["O", 0.0563, 0.1838, 0.7382], ["Mg", 0.2247, 0.2909, 0.2916], ["O", 0.0932, 0.382, 0.4045], ["Mg", 0.1437, 0.8196, 0.6838], ["O", 0.8682, 0.9867, 0.6944], ["Mg", 0.332, 0.3498, 0.7032], ["O", 0.2196, 0.8753, 0.9975], ["N", 0.4708, 0.8712, 0.4927], ["Mg", 0.223, 0.6971, 0.9629], ["O", 0.6425, 0.3994, 0.6485], ["O", 0.7247, 0.6657, 0.386], ["N", 0.9498, 0.7004, 0.2905], ["O", 0.9803, 0.2018, 0.2564], ["O", 0.6605, 0.0561, 0.5985], ["N", 0.0875, 0.0976, 0.004], ["Mg", 0.571, 0.3812, 0.0776], ["O", 0.97, 0.4526, 0.7223], ["O", 0.4965, 0.9159, 0.7766], ["N", 0.9162, 0.5749, 0.9641], ["O", 0.7839, 0.2569, 0.3829], ["O", 0.0532, 0.607, 0.5159], ["Ta", 0.8377, 0.4377, 0.0534], ["Ta", 0.5306, 0.1169, 0.1443], ["Ta", 0.6292, 0.3184, 0.3367], ["O", 0.7342, 0.9705, 0.3961], ["Ta", 0.2732, 0.4185, 0.9712], ["O", 0.5105, 0.6825, 0.2965], ["O", 0.2377, 0.2688, 0.8427], ["O", 0.2607, 0.4743, 0.6095], ["N", 0.5836, 0.4642, 0.396], ["Ta", 0.1957, 0.5012, 0.4576], ["N", 0.714, 0.4058, 0.197], ["Ta", 0.7812, 0.9311, 0.566], ["Mg", 0.3918, 0.9058, 0.9294], ["Ta", 0.2949, 0.0253, 0.2572], ["O", 0.8812, 0.8114, 0.4945], ["N", 0.9437, 0.8372, 0.0283], ["O", 0.9568, 0.4157, 0.1623], ["O", 0.0956, 0.9524, 0.7848], ["Ta", 0.4806, 0.648, 0.9781], ["Mg", 0.9352, 0.3631, 0.3341], ["O", 0.7413, 0.845, 0.885], ["Ta", 0.6337, 0.2247, 0.6406], ["Mg", 0.8044, 0.8238, 0.3163], ["Mg", 0.0389, 0.2625, 0.0919], ["O", 0.3823, 0.7167, 0.8606], ["N", 0.624, 0.6176, 0.8668], ["O", 0.809, 0.2521, 0.666], ["Ta", 0.948, 0.6858, 0.1052], ["O", 0.5002, 0.638, 0.6334], ["N", 0.6271, 0.1708, 0.8092], ["N", 0.1395, 0.4814, 0.8962], ["Ta", 0.7807, 0.9775, 0.0863], ["Mg", 0.8294, 0.4267, 0.6246], ["O", 0.1148, 0.6781, 0.1088], ["O", 0.6847, 0.8527, 0.1834], ["Mg", 0.6301, 0.5579, 0.5459], ["O", 0.3118, 0.4335, 0.3429], ["O", 0.9233, 0.7273, 0.7716], ["O", 0.3454, 0.1265, 0.1311], ["Mg", 0.3338, 0.6023, 0.7237], ["Mg", 0.3724, 0.5645, 0.2401], ["Ta", 0.1573, 0.0974, 0.8426], ["Mg", 0.0547, 0.3349, 0.8201], ["Mg", 0.7856, 0.2262, 0.8809], ["Mg", 0.6533, 0.9875, 0.8326], ["N", 0.5304, 0.0482, 0.986], ["N", 0.4883, 0.0049, 0.2692], ["N", 0.9039, 0.9866, 0.1958], ["Ta", 0.3084, 0.7947, 0.4615], ["Mg", 0.1363, 0.749, 0.2735], ["O", 0.1666, 0.8769, 0.5021], ["N", 0.2369, 0.124, 0.3761], ["Ta", 0.4968, 0.8048, 0.649], ["N", 0.7082, 0.1097, 0.1804], ["N", 0.2546, 0.6533, 0.3801], ["O", 0.5416, 0.5461, 0.1233], ["O", 0.7029, 0.3806, 0.9467], ["Mg", 0.9334, 0.1389, 0.633], ["Ta", 0.0818, 0.9418, 0.0784], ["O", 0.4536, 0.3016, 0.9721], ["O", 0.9231, 0.3087, 0.9593], ["O", 0.2036, 0.3326, 0.1086], ["Ta", 0.7451, 0.7115, 0.7762], ["O", 0.7836, 0.6051, 0.6285], ["O", 0.4553, 0.2331, 0.6991], ["Ta", 0.0198, 0.5794, 0.8173], ["Ta", 0.4596, 0.1687, 0.8715], ["O", 0.8165, 0.0559, 0.9349], ["O", 0.325, 0.0573, 0.8501], ["O", 0.1527, 0.6878, 0.7958], ["O", 0.786, 0.6086, 0.1462], ["N", 0.6784, 0.815, 0.6504]]}, "run_times": ["r²SCAN and HSE06 on the channel's crystal in our DFT code (4 atoms): 11 s on 16 vCPUs (Intel Xeon).", "melt, quench and vibrations of the glass with PET-MAD, 6 runs (111 atoms): 2,278 to 2,385 s each on 4 vCPUs (AMD EPYC).", "r²SCAN relaxation of the glass in our DFT code, 6 runs (111 atoms): 126 to 722 s each on 16 vCPUs (AMD EPYC, Intel Xeon).", "levels of the glass in our DFT code, once with HSE06 and twice with dielectric-dependent PBE0, 6 runs (111 atoms): 217 to 468 s each on 16 vCPUs (AMD EPYC, Intel Xeon).", "melt and quench of the insulator on the channel with PET-MAD, 10 runs (297 atoms): 1,344 to 1,800 s each on 16 vCPUs (AMD EPYC, Intel Xeon).", "r²SCAN relaxation of the stack in our DFT code, 10 runs (387 atoms): 414 to 1,627 s each on 16 vCPUs (AMD EPYC, Intel Xeon)."]}